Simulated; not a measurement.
{"formula": "Rb2TeI6", "space_group": "Fm-3m", "property": "the band gap in LAK, TASK, mTASK or HLE17, semilocal stand-ins for a hybrid", "method": {"name": "a meta-GGA made for gaps, starting from the crystal as relaxed in r²SCAN+rVV10", "program": "VASP 6.6.1", "settings": {"functional": "TASK"}, "run_in": "TASK", "in_general": "Each meta-GGA is self-consistent on the ground state's structure and magnetic order, without spin–orbit coupling. Against measured gaps, our mean signed errors for s–p semiconductors and for insulators over 4.5 eV were: TASK +0.1 and −0.5 eV, mTASK +0.4 and +0.5, LAK −0.2 and −2.4, HLE17 −0.3 and −1.7, and r²SCAN −0.6 and −2.5. All were low for oxides with empty d shells, and TASK averaged −0.7 in oxides and fluorides. VASP gives the levels, and our own scripts find the band edges. Any check in GPAW calls Libxc through a wrapper of our own for LAK and HLE17, and makes some of its PAW files afresh."}, "structure": {"cell": {"a": 11.579}, "sites": [["Rb", "8c", 0.25, 0.25, 0.25], ["Te", "4a", 0, 0, 0], ["I", "24e", 0.2535, 0, 0]], "relaxed_in": "r²SCAN+rVV10", "starting_structure": "a calculated one from the Materials Cloud three-dimensional crystals database, as copied in the data set Massive Atomic Diversity"}, "values": {"band_gap_in_TASK_in_eV": 1.82, "excess_of_the_least_direct_gap_over_the_band_gap_in_TASK_in_eV": 0.33}, "notes_on_the_results": {"notes": ["Band gap in TASK, by VASP, on the structure that r²SCAN+rVV10 gave: 1.82 eV, indirect, from W to L. The least direct gap is 2.16 eV, at L.", "Band gap in r²SCAN+rVV10 itself, by our DFT code in the ground state: 1.39 eV, indirect, from Γ to L."]}, "run_times": {"this_calculation": ["VASP, TASK ground state and band-edge search (9 atoms, 3×3×3 k-mesh): 2.0 min on 16 vCPUs (AMD EPYC)."]}}